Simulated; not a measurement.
{"formula": "Ba3LaIr2O9", "space_group": "P6_3/mmc", "property": "magnetic ground state among collinear orders", "method": {"name": "r²SCAN", "program": "dft", "known_error": "On oxides and halides that come out as metals without a U in our tests, it told rightly whether a magnet has a net moment or is an antiferromagnet in 25 of 44, and gave moments to 32 of 38 that have no magnetic order. Its competing phases and elements may have used any of our builds. Put on one zero, their energies agreed within 0.13 meV per atom in nine of ten, but about one magnetic run in fifty ended in another state."}, "notes": ["The moments are spins alone, and a site's is that within a sphere whose radius is about 0.4 of its atom's shortest bond.", "A label such as O1 counts that element's sites, in the structure's order.", "The values with spin–orbit coupling rest on a further run, with no atom moved and the spins started along c. All the others leave it out.", "Without a U, r²SCAN can turn an insulating oxide or halide with moments into a metal.", "r²SCAN can give a metal moments that are too large, or that the real one lacks, and can choose the wrong order."], "caution": "Some of these results are doubtful; see the notes after them.", "structure": {"cell": {"a": 5.953, "c": 15.066}, "sites": [["Ba", "2b", 0, 0, 0.25], ["Ba", "4f", "1/3", "2/3", 0.1046], ["La", "2a", 0, 0, 0], ["Ir", "4f", "1/3", "2/3", 0.668], ["O", "6h", 0.5078, 0.0156, 0.25], ["O", "12k", 0.1791, 0.3582, 0.5942]], "relaxed_in": "r²SCAN", "starting_structure": "a calculated one from the Materials Project"}, "values": {"magnetic_order": "ferromagnetic", "kind_of_order_is_decided_in_this_method": false, "net_moment_μB_per_formula_unit": 0.98, "magnetisation_T": 0.049, "site_moments_μB": {"Ir": 0.18, "O1": 0.06, "O2": 0.04}, "spin_polarisation_at_fermi_level_percent": -70, "with_spin_orbit": {"sizes_of_spin_moments_μB": {"Ir": 0.17}, "net_spin_moment_μB_per_formula_unit": 0.88}, "without_it_on_the_same_k_points": {"sizes_of_spin_moments_μB": {"Ir": 0.18}, "net_spin_moment_μB_per_formula_unit": 0.98}, "list_of_orders": [{"order": "parallel spins", "energy_meV_per_magnetic_atom": 0}, {"order": "spins opposed in none of the Ir–Ir pairs at 2.47 Å and all at 6.12 Å", "energy_meV_per_magnetic_atom": 3.5}, {"order": "parallel spins on Ir with the smaller Ir opposed (0.2 μB on only 1/4 of the Ir)", "energy_meV_per_magnetic_atom": 4.7}, {"order": "spins opposed in all of the Ir–Ir pairs at 2.47 Å and none at 6.12 Å", "energy_meV_per_magnetic_atom": 6.3}]}, "ground_state": {"method": "r²SCAN", "program": "dft", "energy_above_hull_meV_per_atom": 0}, "notes_on_the_results": {"notes": ["By their coarse meshes of k-points, the list's energies can be several meV off.", "The polarisation is averaged over about 0.1 eV, and is negative since it favours the minority spin.", "The magnetic order is undecided, since the lowest states are too close to rank with confidence. One of them has opposed spins and no net moment, and the values are for another.", "This is the lowest state found from 15 collinear starts. The list's distances and energies, per Ir, are from rougher runs with fewer k-points, on the structure relaxed from parallel spins. With the full k-points, and relaxed only where that promised a gain, the best other state lies 2.5 meV per Ir higher. The list leaves out the state without moments, which lies at +8.0.", "The majority spin has a gap of 0.45 eV, with the Fermi level within 0.05 eV of its lower edge."]}}